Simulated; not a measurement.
{"formula": "Rb2SrGeCl6", "space_group": "P2_1/c", "property": "Bader charges", "method": {"name": "r²SCAN+rVV10, with Bader's analysis of the density", "program": "our DFT code", "known_error": "In our tests on over 100 crystals, our DFT code's and VASP's mean charges of an element differed by 0.01 e in the median, and by about 0.3 e at most, in perchlorates, where our DFT code's match a calculation with all the electrons."}, "notes": ["A Bader charge is not an oxidation state: in a salt it's usually smaller, and in an alloy it also counts how the atoms share the space.", "Our own script averages the atoms' charges, and gives any maximum of the density on a bond between two like atoms of a non-metal or metalloid to those atoms.", "The remaining notes are on the crystal's structure and ground state.", "The gap of a halide in r²SCAN+rVV10 is typically 25 to 35% too narrow, by our tests."], "structure": {"cell": {"a": 7.348, "b": 7.714, "c": 12.904, "beta": 124.21}, "sites": [["Rb", "4e", 0.2731, 0.0687, 0.7512], ["Sr", "2a", 0, 0, 0], ["Ge", "2d", 0.5, 0, 0.5], ["Cl", "4e", 0.173, 0.0176, 0.2598], ["Cl", "4e", 0.247, 0.6902, 0.0434], ["Cl", "4e", 0.3601, 0.208, 0.0451]], "relaxed_in": "r²SCAN+rVV10", "starting_structure": "a calculated one from the Alexandria database"}, "values": {"mean_charges_e": {"Rb": 0.87, "Sr": 1.61, "Ge": 1.21, "Cl": -0.76}, "mean_basin_volumes_Å3": {"Rb": 28.4, "Sr": 18.4, "Ge": 16.2, "Cl": 34.9}}, "ground_state": {"method": "r²SCAN+rVV10", "program": "our DFT code", "energy_above_hull_meV_per_atom": 56, "magnetic_order": "none"}, "run_times": {"this_property": ["Our DFT code, r²SCAN+rVV10 single point with Bader charges (20 atoms, 72 k-points): 27 s on 16 vCPUs (Intel Xeon)."]}}